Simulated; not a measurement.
{"formula": "Ti6Au2ON", "space_group": "Fm-3m", "property": "relaxed structure and formation energy", "method": {"name": "r²SCAN", "program": "our DFT code", "known_error": "On compounds other than oxides and halides in our tests, it missed measured formation enthalpies by 0.06 eV per atom and volumes by 1.6% on average. Its competing phases and elements may have used any of our builds. Put on one zero, their energies agreed within 0.13 meV per atom in nine of ten, but about one magnetic run in fifty ended in another state."}, "notes": ["A learned potential took the relaxation's first steps, and DFT finished it. No distortion of lower symmetry was looked for, except any that an order of spins or orbitals brings, so the crystal may be unstable against one.", "The values with spin–orbit coupling rest on a further run, with no atom moved and the spins started along c. All the others leave it out. In our tests on six compounds, our DFT code and VASP differed by 0.01 eV per atom on average in the coupling's effect on the formation energy.", "The hull is built from a list of measured and predicted phases of these elements, in the same method. Most of those were relaxed by a learned potential and then loosely by DFT, which in a few left the potential's cell as it was.", "In our tests the cohesive energies of 22 transition metals missed by 0.4 eV per atom on average, and a compound carries its elements' errors in proportion.", "The states at the Fermi level are averaged over about 0.1 eV.", "Our list of phases has no other structure of this formula, so none was compared.", "r²SCAN can give a metal moments that are too large, or that the real one lacks, and can choose the wrong order."], "values": {"formation_energy_eV_per_atom": -1.29, "energy_above_hull_meV_per_atom": 0, "cohesive_energy_eV_per_atom": 5.55, "band_gap_eV": 0.0, "states_at_fermi_level_per_eV_per_atom": 0.42, "unenhanced_sommerfeld_coefficient_mJ_per_K2_per_mol_of_atoms": 0.99, "density_g_per_cm3": 8.47, "volume_Å3_per_atom": 13.95, "magnetic_order": "ferromagnetic", "kind_of_order_is_decided_in_this_method": true, "net_moment_μB_per_formula_unit": 2.89, "formation_energy_with_spin_orbit_eV_per_atom": -1.311, "band_gap_with_spin_orbit_eV": 0.0, "states_at_fermi_level_with_spin_orbit_per_eV_per_atom": 0.43, "dimensions_of_bonding": 3, "is_polar": false, "nearest_neighbours_Å": {"Ti–N": 2.04, "Ti–O": 2.08, "Ti–Au": 2.91}, "neighbours": {"Ti": "1 N at 2.04 Å, 1 O at 2.08 Å (N–Ti–O 180°), 8 Ti (4 at 2.88 and 4 at 2.94 Å) and 4 Au at 2.91 Å", "Au": "12 Ti at 2.91 Å [cuboctahedron]", "O": "6 Ti at 2.08 Å [OTi₆ octahedron]", "N": "6 Ti at 2.04 Å [NTi₆ octahedron]"}, "lowest_mixture_of_other_formulas": [{"formula": "Ti3AuN", "space_group": "Pm-3m", "share_of_atoms": 0.5, "formation_energy_eV_per_atom": -1.138, "structure_is_from": "Alexandria"}, {"formula": "Ti3AuO", "space_group": "Pm-3m", "share_of_atoms": 0.5, "formation_energy_eV_per_atom": -1.419, "structure_is_from": "OQMD"}], "energy_above_that_mixture_meV_per_atom": -11}, "structure": {"cell": {"a": 8.233}, "sites": [["Ti", "24e", 0.2523, 0, 0], ["Au", "8c", 0.25, 0.25, 0.25], ["O", "4a", 0, 0, 0], ["N", "4b", 0.5, 0.5, 0.5]], "relaxed_in": "r²SCAN", "before_relaxation": {"source": "a calculated one from the Alexandria database", "space_group": "Fm-3m", "cell": {"a": 8.281}, "sites": [["Ti", "24e", 0.2526, 0, 0], ["Au", "8c", 0.25, 0.25, 0.25], ["O", "4a", 0, 0, 0], ["N", "4b", 0.5, 0.5, 0.5]]}}, "notes_on_the_results": {"notes": ["The formation energy is relative to ω-Ti (lower in r²SCAN than its usual form), fcc Au, O₂ molecules and N₂ molecules."]}, "run_times": {"relaxation_and_ground_state": ["The learned potential PET-MAD, first guess at the structure, which DFT may not use (10 atoms): 12 s on 4 vCPUs (AMD EPYC).", "Our DFT code, r²SCAN single point, 11 runs: from 7 s (10 atoms, 7×7×7 k-mesh, light settings) to 27 s (10 atoms, 7×7×7 k-mesh, spin-polarised, light settings) on 4 vCPUs (AMD EPYC), summing to 2.8 min.", "Our DFT code, r²SCAN single point, 7 runs (20 atoms, spin-polarised): from 17 s to 41 s (both of those: 256 k-points, light settings) on 16 vCPUs (AMD EPYC), summing to 3.0 min.", "Our DFT code, r²SCAN relaxation, 4 runs (spin-polarised): from 6 s (10 atoms, 7×7×7 k-mesh, 4 steps) to 27 s (20 atoms, 150 k-points, 5 steps) on 16 vCPUs (AMD EPYC), summing to 80 s.", "Our DFT code, r²SCAN single point with band energies (10 atoms, 864 k-points, bands at 68 k-points, spin-polarised): 12 s on 16 vCPUs (AMD EPYC).", "Our DFT code, r²SCAN single point with density of states (10 atoms, 5×5×5 k-mesh, 10×10×10 k-mesh for the density of states, spin-polarised): 15 s on 4 vCPUs (AMD EPYC).", "Our DFT code, r²SCAN+SOC single point with density of states (10 atoms, 5×5×5 k-mesh, 10×10×10 k-mesh for the density of states): 26 s on 16 vCPUs (AMD EPYC).", "Together these used 93 vCPU-minutes."]}}